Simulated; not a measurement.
{"formula": "InI", "space_group": "Cmcm", "property": "the electronic and static permittivities, Born charges and optical vibrations at Γ", "method": {"name": "the dielectric response, starting from the crystal as relaxed in HSE06", "program": "our DFT code", "run_in": "HSE06", "as_run": ["Our DFT code calculated the response to a field and the vibrations at Γ by perturbation theory in HSE06, for the relaxed crystal."], "by_quantity": ["birefringence: HSE06, of the electrons alone, at long wavelengths; in size", "refractive index: HSE06, of the electrons alone, at long wavelengths"], "in_general": "Perturbation theory gives the electronic permittivity and, except in most magnets, the Born charges. Where it can't take the ground state's functional, another stands in. Harmonic vibrations give the ions' part. Against measurements, r²SCAN's electronic permittivity was typically 5% off (HSE06's 2%), at worst 31% high or 66% low, and the top frequency 3%. Across 120 crystals, r²SCAN's static permittivity was typically 4% off below 20, and 21% above. Our DFT code gives the electrons' response and force constants. A repeat uses VASP. Our own scripts take slopes where runs give only forces or Berry phases, impose symmetry and sum rules, find the modes, and apply Gonze and Lee's formulas."}, "notes": ["Our DFT code calculated the response to a field and the vibrations at Γ by perturbation theory in HSE06, for the relaxed crystal."], "structure": {"cell": {"a": 4.86, "b": 12.977, "c": 4.899}, "sites": [["In", "4c", 0, 0.1058, 0.25], ["I", "4c", 0, 0.3552, 0.25]], "relaxed_in": "HSE06", "starting_structure": "a measured one from the Crystallography Open Database"}, "values": {"electronic_permittivity": 7.53, "static_permittivity": 40.8, "refractive_index": 2.744, "birefringence": 0.151, "lowest_optical_vibration_at_Γ_in_cm⁻¹": 22, "highest_vibration_at_Γ_without_the_longitudinal_shift_in_cm⁻¹": 77, "highest_vibration_at_Γ_with_the_longitudinal_shift_in_cm⁻¹": 106}, "notes_on_the_results": {"notes": ["Electronic permittivity ε∞, with the ions held: 7.10 along a, 7.55 along b and 7.93 along c, with a mean of 7.53. Well below the gap and above the vibrations, the mean gives a refractive index of 2.744, and the birefringence is 0.151.", "Born charges in e, as means over directions: In +2.38, I −2.38.", "Static permittivity, with the ions free and the cell held: 40.4 along a, 27.5 along b and 54.5 along c, with a mean of 40.8. Of the 33.3 that the ions add to the mean, 15.5 comes from the vibration at 36 cm⁻¹ (kinetic energy 53% In and 47% I), 11.1 from that at 42 cm⁻¹ (53% In and 47% I) and 6.67 from that at 55 cm⁻¹ (53% In and 47% I). The polar vibrations' mean frequency, weighted by what each adds and taken over inverse squares, is 40 cm⁻¹.", "Optical vibrations at Γ, without the longitudinal shift, in cm⁻¹: 22, 35, 36*, 42*, 51, 55, 55*, 56, 77. Those marked * are infrared-active. The lowest one's kinetic energy is 97% In, and the highest one's 54% In and 46% I. With the field that a long polar wave brings, the highest frequency in any direction is 106 cm⁻¹."]}, "run_times": {"this_calculation": ["Our DFT code, HSE06 DFPT Γ-point phonons with their ground state (4 atoms, 162 k-points): 3.8 min on 32 vCPUs (AMD EPYC).", "Our DFT code, HSE06 single point (4 atoms, 36 k-points): 63 s on 16 vCPUs (Intel Xeon).", "Our DFT code, HSE06 DFPT permittivity and Born charges with their ground state (4 atoms, 36 k-points, 672-point k-mesh for the field's response in a reduced basis, 18-point k-mesh for the exact exchange in that response): 7.3 min on 32 vCPUs (AMD EPYC).", "Together these used 6.2 vCPU-hours."]}}